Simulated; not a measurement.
{"step": "SiHI* → SiH* + I*", "face": "CoSi₂(110)", "about": "Part of a network of reactions for the thermal atomic layer deposition of CoSi2 on itself. The slab was cut from the crystal at rev-vdW-DF2's lattice (a = 5.349 Å), and is 7.6 Å thick, with its lowest 60% of atoms held and Co and Si outermost. In rev-vdW-DF2 its surface energy is 16% above that of the lowest face that was tried, (111), at chemical potentials midway between those of the film's equilibria with its two neighbouring solids. In rev-vdW-DF2's tests of this slab with Cl, CO and an adatom, a finer k-mesh than the energies' moved an energy of adsorption by up to 0.03 eV (1.8%), a wider cell (where the site was the same) by 0.02 eV (1.3%), and more held layers by 0.03 eV (1.8%), where the percentages are of those energies' mean size.", "method": "Plane-wave PAW DFT in our DFT code. rev-vdW-DF2 made the structures and vibrations, from starts that learned potentials proposed, and r²SCAN+rVV10, optB88-vdW and RPBE are single points on those structures. optB88-vdW is close kin to rev-vdW-DF2, so their agreement shows little, and RPBE has no dispersion, so it binds large fragments too weakly. A star marks what is adsorbed. Each fragment is alone in its cell on a clean face, where a film that grows is crowded and rough. Energies are electronic, with no zero-point energy unless they say so. The slab is Co30Si60, with its lowest 54 atoms held, in a cell of 1.21 nm² by 25 Å, with a dipole correction. Its k-mesh is 2×2 shifted for structures and 3×3 shifted for energies, which are extrapolated from a Gaussian smearing of 0.2 eV. Each energy had a search for lower electronic states. rev-vdW-DF2's also tested for a magnet, and the other methods have spin only where it found one. Wavenumbers are with the slab held still, so by the reduced mass the stretch of a bond to one of its atoms is too low, by up to about half where that atom is much the lighter. Reactants and products are each at their lowest found, and apart, from runs that aren't among those timed here. Atoms count as bonded within 1.22 times the sum of their covalent radii plus 0.1 Å, and hollows of different stacking aren't told apart.", "search": "The learned potential PET-MAD began 18 scans and 40 guesses with the bonds half made, and refined the lowest, which it also tried at 24 other places. Another learned potential climbed from 32 copies of the lowest tops. DFT tried 4 of the lowest paths, and a lower one may exist. Moves between sites and conformers are taken to be faster than the step. One calculator jumped between all these structures, which is the likely cause of any warning on its trajectory's energy.", "known_errors": ["Against 15 barriers of small molecules on Ru, Rh, Ir and NiAl, derived from measurements (three are those of functionals that match molecular beams, one of them RPBE), the mean absolute error was 0.41 eV (46% of the mean size) in rev-vdW-DF2, 0.50 (55%) in r²SCAN+rVV10, 0.35 (39%) in optB88-vdW and 0.16 (18%) in RPBE. On average rev-vdW-DF2 put the 7 from the gas 0.56 eV (77%) too low, the 5 splittings on the surface 0.29 eV (31%) too low and the 3 recombinations 0.28 eV (22%) too high. In rev-vdW-DF2, 29 differences between them of over 0.2 eV (0.87 on average) were 58% off, and 86% had the right sign. So rev-vdW-DF2 missed our pass mark (0.2 eV and 25%, with differences under 50% off and 85% right in sign). RPBE met it. Trends between faces are barely tested. No measured case had a halogen, a precursor or a large ligand, or was on Mo or a silicide.", "A random 162 steps were searched again on PET-MAD alone, about three times as hard and from another seed. In rev-vdW-DF2 its top was over 0.1 eV lower (about 14% of a typical barrier) in 24, and that much higher in 11. Only 10 of the lower ones were converged saddles that lead to the products, and those were at most 0.5 eV lower.", "As a test of the program alone, VASP made r²SCAN+rVV10 single points on the same structures for 1099 steps of smaller fragments without spin. Its barriers differed from our DFT code's by a mean 0.004 eV (0.6% of their mean size), and by at most 0.03."], "outcome": "The top is a saddle that was converged on DFT's forces, with a negative curvature along its mode. DFT relaxations from its two sides gave the structures before and after it. Those could stop at 0.05 eV/Å, so either may be a shelf and no true minimum.", "top_above_the_reactants_eV": {"rev-vdW-DF2": 0.15, "r²SCAN+rVV10": 0.22, "optB88-vdW": 0.15, "RPBE": 0.06, "range": "0.16 eV, 110% of their mean size (0.07 eV without RPBE)"}, "reaction_energy_eV": {"rev-vdW-DF2": -0.66, "r²SCAN+rVV10": -0.94, "optB88-vdW": -0.53, "RPBE": -0.73, "range": "0.41 eV, 57% of their mean size (0.41 eV without RPBE)", "signs": "agree"}, "rates": {"about": "By transition-state theory, at kT/h over the highest in free energy of the top and the two sides, with no tunnelling, diffusion or count of equivalent paths. Where two fragments meet, a constant is per site, and is to be multiplied by both coverages. The adsorbate's atoms vibrate harmonically on a rigid slab, with imaginary modes and those under 50 cm⁻¹ raised to that, which understates the entropy of what is loosely bound.", "°C": [200, 300, 400], "forward": {"rev-vdW-DF2_zero_point_change_to_the_top_eV": -0.02, "rev-vdW-DF2_prefactor_over_the_top_at_300_°C_per_s": "2.4e+12", "log10_rate_constant_per_s": {"rev-vdW-DF2": [10.9, 11.2, 11.4], "r²SCAN+rVV10": [10.2, 10.6, 10.8], "optB88-vdW": [10.9, 11.2, 11.4], "RPBE": [11.9, 12.0, 12.1], "range": [1.7, 1.4, 1.3], "range_without_RPBE": [0.7, 0.6, 0.6]}}, "backward": {"rev-vdW-DF2_zero_point_change_to_the_top_eV": -0.01, "rev-vdW-DF2_prefactor_over_the_top_at_300_°C_per_s": "2.5e+12", "log10_rate_constant_per_s": {"rev-vdW-DF2": [3.9, 5.4, 6.5], "r²SCAN+rVV10": [0.2, 2.3, 3.8], "optB88-vdW": [5.2, 6.5, 7.4], "RPBE": [4.1, 5.5, 6.6], "range": [5.0, 4.2, 3.6], "range_without_RPBE": [5.0, 4.2, 3.6]}}}, "in_rev-vdW-DF2": {"apart": {"SiHI*": "Si to 1 Co and 2 Si; I to 1 Co", "I*": "I to 1 Co and 1 Si", "SiH*": "Si to 2 Co and 4 Si"}, "along_the_path": {"before": {"eV_against_the_top_on_the_structures_mesh": -0.16, "parting_Si1–I3_Å": 2.72, "bonded": "Si to 1 Co and 2 Si; I to 1 Co"}, "top": {"eV_against_the_top_on_the_structures_mesh": 0.0, "parting_Si1–I3_Å": 3.26, "bonded": "Si to 1 Co and 2 Si; I to 1 Co"}, "after": {"eV_against_the_top_on_the_structures_mesh": -0.88, "parting_Si1–I3_Å": 4.15, "bonded": "Si to 2 Co and 4 Si; I to 1 Co and 1 Si"}}, "at_the_top": {"bonds_to_the_slab_Å": {"Si1–Si(s)": [2.44, 2.44], "Si1–Co(s)": [2.45], "I3–Co(s)": [2.61]}, "own_bonds_Å": {"Si1–H2": 1.5}, "bader_charge_e": -0.23, "bader_charges_e": {"Si1": 0.7, "H2": -0.6, "I3": -0.33}, "work_function_eV": {"clean": 5.09, "with_it": 5.25}, "d_band_centre_of_the_bonded_atoms_when_clean_eV": -1.17, "largest_move_of_a_slab_atom_Å": 0.13, "wavenumbers_cm-1": "35i 27 94 118 217 242 493 506 2103", "structure_Å": "Si1 0.00 0.00 1.40; H2 0.35 0.14 2.85; I3 -2.81 -1.02 2.69; Co(s) 1.91 0.65 0.01; Si(s) 1.24 -1.61 0.05; Si(s) -0.02 2.02 0.04; Co(s) -3.16 -1.12 0.11"}}, "run_times": ["a search for a fragment's poses with the learned potential PET-MAD (93 atoms): 357 s on 16 vCPUs (Intel Xeon).", "a search for a step's saddles with the learned potential PET-MAD (93 atoms): 1,133 s on 16 vCPUs (Intel Xeon).", "rev-vdW-DF2 search for a saddle and its ends in our DFT code, with the learned potential PET-MAD choosing the steps, 2 runs (93 atoms): 561 to 1,103 s each on 16 vCPUs (Intel Xeon).", "rev-vdW-DF2 relaxation of a slab in our DFT code (90 atoms): 25 s on 16 vCPUs (AMD EPYC).", "rev-vdW-DF2 single point on a slab in our DFT code, with a search for lower electronic states, 3 runs (90 to 93 atoms): 59 to 661 s each on 16 vCPUs (AMD EPYC, Intel Xeon).", "r²SCAN+rVV10 single point on a slab in our DFT code, with a search for lower electronic states, 2 runs (90 to 93 atoms): 109 to 132 s each on 16 vCPUs (AMD EPYC).", "optB88-vdW single point on a slab in our DFT code, with a search for lower electronic states, 2 runs (90 to 93 atoms): 66 to 154 s each on 16 vCPUs (AMD EPYC, Intel Xeon).", "RPBE single point on a slab in our DFT code, with a search for lower electronic states, 2 runs (90 to 93 atoms): 38 to 40 s each on 16 vCPUs (AMD EPYC).", "searches for saddles and their ends with a learned potential, and not DFT (93 atoms): 22 s on one shared H100.", "rev-vdW-DF2 force constants of an adsorbate by finite differences in our DFT code (93 atoms): 497 s on 16 vCPUs (Intel Xeon)."]}